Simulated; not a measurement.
{"formula": "Ca3AsBr2Cl", "space_group": "P4/mmm", "property": "refractive index and optical absorption", "method": {"name": "r²SCAN+rVV10 by independent particles, moved to HSE06's gap, without excitons, local fields, phonons or spin–orbit coupling", "program": "dft", "known_error": "In our tests on 54 crystals with direct gaps over 1.2 eV, it missed the refractive index measured below the gap by 3% on average, while Abbe numbers were about a quarter too high, and absorption near the edge was often only half the measured."}, "notes": ["The onsets share the error of HSE06's gap. In our tests on 150 semiconductors to which it gave 1 to 4 eV, HSE06 missed the measured gap by 0.3 eV on average, and was up to about 1 eV too narrow in ionic ones.", "The remaining notes are on the crystal's structure and ground state.", "The gap in r²SCAN+rVV10 is typically 20 to 30% too narrow, by our tests."], "caution": "Some of these results are doubtful; see the notes after them.", "structure": {"cell": {"a": 5.798, "c": 5.905}, "sites": [["Ca", "1a", 0, 0, 0], ["Ca", "2e", 0, 0.5, 0.5], ["As", "1b", 0, 0, 0.5], ["Br", "2f", 0, 0.5, 0], ["Cl", "1d", 0.5, 0.5, 0.5]], "relaxed_in": "r²SCAN+rVV10", "starting_structure": "a calculated one from the Open Quantum Materials Database"}, "values": {"refractive_index_at_long_wavelengths": 2.1, "electronic_permittivity": 4.43, "refractive_index_at_589_nm": 2.27, "refractive_index_at_589_nm_by_polarisation": {"across c": 2.26, "along c": 2.3}, "birefringence_at_long_wavelengths": 0.03, "birefringence_at_589_nm": 0.049, "abbe_number": null, "onset_of_direct_absorption_at_1_per_μm_eV": 2.53, "onset_above_band_gap_eV": 0.02, "onset_of_direct_absorption_at_10_per_μm_eV": 2.96, "direct_absorption_at_589_nm_per_μm": 0, "efficiency_of_an_ideal_solar_cell_0.5_μm_thick_by_direct_absorption_percent": 11.8}, "ground_state": {"method": "r²SCAN+rVV10", "program": "dft", "energy_above_hull_meV_per_atom": 6, "magnetic_order": "none"}, "notes_on_the_results": {"notes": ["Every transition is moved up by 0.54 eV, which makes the least direct gap 2.51 eV, as in HSE06. That is also its band gap.", "The transition across r²SCAN+rVV10's least direct gap, at Γ, is allowed: its Kane energy 2|p|²/m is 2.25 eV, as a mean over polarisations (1.7 across c and 3.4 along c). Several states lie at each end, and the Kane energy is summed over those at one end. Another strong transition lies only 0.11 eV higher, and isn't counted.", "Up to 10 eV, the mean ε₂, smoothed by 0.1 eV, has peaks of 3.9 at 5.6 eV, 4.3 at 6.6 eV, 4.6 at 7.7 eV and 5.1 at 9.3 eV.", "The mean index rises by 0.2873 from 656 to 486 nm, for an Abbe number of 4.4, which doesn't count, since the crystal absorbs at or near those wavelengths.", "Sunlight (AM1.5G) offers 6.1 mA/cm² above the band gap of 2.51 eV, of which a film 500 nm thick on a mirror, with no reflection at its front, absorbs 5.8. With only the radiative loss of a perfect absorber with that gap, a film's efficiency would be 11.8%.", "Spin–orbit coupling, which is left out, narrows the band gap by 0.07 eV, and may move the onsets by as much."]}, "run_times": {"this_property": ["HSE06 single point with band energies (7 atoms, 54 k-points, bands at 2 k-points): 8 s on 16 vCPUs (AMD EPYC).", "r²SCAN+rVV10 single point with independent-particle optics (7 atoms, 5×5×5 k-mesh, 84 bands, k·p interpolation between the k-points): 55 s on 4 vCPUs (Intel Xeon).", "r²SCAN+rVV10 single point with independent-particle optics (7 atoms, 5×5×5 k-mesh, 1 k-point for the optics, 29 empty bands): 7 s on 4 vCPUs (AMD EPYC).", "Together these used 6.3 vCPU-minutes."]}}